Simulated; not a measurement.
{"formula": "Ca3P2", "space_group": "Ia-3", "property": "phonon spectrum", "method": {"name": "harmonic phonons by finite displacements in r²SCAN+rVV10", "program": "The DFT code for the forces and phonopy 4.13 for the interpolation, with our own scripts for the force constants and sums", "known_error": "In our tests of r²SCAN on insulators without moments, the highest optical frequency at Γ, without any longitudinal shift, was typically 1.3% from the measured one (91 crystals) and the entropy at 298 K 1.2% (62), with nine in ten within about 6 and 4%, but one soft polar mode was 30% too low."}, "notes": ["The force constants are from frozen waves at 2 distinct wavevectors, on a superlattice that is at least 13 Å across.", "The LO–TO splitting is from Born charges and ε∞ found by perturbation theory with r²SCAN.", "The optical frequencies at Γ are without the shift of the longitudinal modes.", "The sums over the modes are given whether or not the crystal survives to each temperature, and leave out anharmonicity and thermal expansion.", "An instability between the calculated wavevectors could be missed, as could a weak one to a uniform strain.", "The Debye temperature is that of a Debye spectrum with the same mean frequency, and can lie far from the usual one, which rests on the sound waves.", "The dispersion's lines are in the reciprocal axes of the conventional cell, and run from Γ up to the wave that doubles the primitive cell. A point with * is interpolated, which is least sure for the lowest branches, and can make a real mode imaginary. At ζ = 0 the longitudinal modes have their shift for that direction. Only the lowest and the highest modes are listed, and … stands for the rest.", "The remaining notes are on the crystal's structure and ground state.", "The gap in r²SCAN+rVV10 is typically 20 to 30% too narrow, by our tests."], "caution": "The crystal's structure or ground state is in some doubt; see the notes after the results.", "structure": {"cell": {"a": 13.36}, "sites": [["Ca", "48e", 0.0977, 0.1384, 0.632], ["P", "8a", 0, 0, 0], ["P", "24d", 0.2846, 0, 0.25]], "relaxed_in": "r²SCAN+rVV10", "starting_structure": "a guess, made by putting other elements into another crystal's structure, and relaxing or resizing it with learned potentials"}, "values": {"has_imaginary_modes": false, "highest_frequency_cm-1": 341, "optical_frequencies_at_gamma_cm-1": [78, 83, 83, 83, 92, 92, 92, 102, 102, 105, 105, 105, 111, 111, 111, 119, 119, 119, 123, 123, 123, 130, 130, 131, 141, 141, 141, 149, 149, 149, 151, 151, 152, 153, 153, 153, 156, 156, 159, 159, 159, 161, 161, 161, 164, 171, 171, 171, 184, 184, 184, 184, 187, 187, 187, 190, 190, 190, 198, 198, 198, 206, 206, 208, 208, 208, 223, 223, 223, 237, 237, 237, 243, 245, 245, 245, 245, 249, 249, 251, 251, 251, 252, 252, 252, 256, 256, 256, 257, 257, 259, 259, 261, 261, 261, 262, 263, 263, 263, 272, 275, 275, 275, 280, 280, 280, 287, 287, 287, 301, 301, 301, 303, 303, 303, 303, 303], "highest_longitudinal_frequency_at_gamma_cm-1": 341, "frequencies_at_zone_boundary_cm-1": {"H": [63, 63, 70, 70, 70, 73, 78, 78, 78, 87, 87, 87, 88, 88, 92, 99, 99, 99, 103, 103, 126, 126, 126, 131, 131, 131, 140, 140, 140, 146, 153, 153, 153, 155, 155, 155, 157, 159, 159, 163, 163, 163, 166, 166, 166, 174, 174, 174, 174, 175, 175, 175, 179, 179, 179, 180, 180, 180, 181, 181, 182, 182, 218, 218, 218, 222, 224, 227, 227, 227, 230, 230, 230, 232, 232, 232, 238, 238, 240, 244, 244, 244, 244, 244, 248, 248, 248, 249, 253, 253, 253, 259, 259, 259, 262, 262, 262, 262, 262, 267, 267, 267, 272, 272, 272, 272, 275, 275, 280, 280, 280, 280, 281, 281, 324, 324, 324, 324, 324, 324]}, "dispersion_cm-1": {"(ζ, 0, 0)": {"ζ = 0": [0, 0, 0, 78, 83, 83, 83, 92, 92, 92, 102, 102, 105, 105, 105, 111, 111, 111, 119, 119, 120, 123, 123, 123, 130, 130, 131, 141, 141, 141, 149, 149, 149, "…", 301, 301, 301, 303, 303, 303, 303, 303, 341], "ζ = 1/2*": [39, 39, 69, 74, 76, 77, 80, 81, 86, 90, 91, 93, 95, 96, 101, "…", 314, 315, 316, 316, 336], "ζ = 1": [63, 63, 70, 70, 70, 73, 78, 78, 78, 87, 87, 87, 88, 88, 92, 99, 99, 99, 103, 103, 126, 126, 126, 131, 131, 131, 140, 140, 140, 146, 153, 153, 153, 155, 155, 155, "…", 280, 280, 280, 280, 281, 281, 324, 324, 324, 324, 324, 324]}, "(ζ, ζ, 0)": {"ζ = 0": [0, 0, 0, 78, 83, 83, 83, 92, 92, 92, 102, 102, 105, 105, 105, 111, 111, 111, 119, 119, 120, 123, 123, 123, 130, 130, 131, 141, 141, 141, 149, 149, 149, "…", 301, 301, 301, 303, 303, 303, 303, 303, 341], "ζ = 1/4*": [27, 29, 50, 70, 77, 80, 81, 88, 89, 89, 98, 100, 103, 104, 106, "…", 303, 309, 309, 315, 337], "ζ = 1/2*": [50, 50, 59, 59, 73, 73, 86, 86, 89, 89, 94, 94, 96, 96, 104, 104, 111, 111, 117, 117, 120, 120, 123, 123, 128, 128, 135, 135, 141, 141, "…", 292, 292, 294, 294, 303, 303, 311, 311, 328, 328]}, "(ζ, ζ, ζ)": {"ζ = 0": [0, 0, 0, 78, 83, 83, 83, 92, 92, 92, 102, 102, 105, 105, 105, 111, 111, 111, 119, 119, 120, 123, 123, 123, 130, 130, 131, 141, 141, 141, 149, 149, 149, "…", 301, 301, 301, 303, 303, 303, 303, 303, 341], "ζ = 1/2*": [59, 59, 59, 59, 60, 60, 60, 60, 104, 104, 104, 104, 112, 112, 112, 112, 112, 112, 112, 112, 118, 118, 118, 118, 131, 131, 131, 131, 142, 142, 142, 142, 148, 148, 148, 148, 157, 157, 157, 157, 161, 161, 161, 161, 164, 164, 164, 164, 177, 177, 177, 177, 179, 179, 179, 179, 190, 190, 190, 190, "…", 271, 271, 271, 271, 282, 282, 282, 282, 287, 287, 287, 287, 294, 294, 294, 294, 320, 320, 320, 320], "ζ = 1": [63, 63, 70, 70, 70, 73, 78, 78, 78, 87, 87, 87, 88, 88, 92, 99, 99, 99, 103, 103, 126, 126, 126, 131, 131, 131, 140, 140, 140, 146, 153, 153, 153, 155, 155, 155, "…", 280, 280, 280, 280, 281, 281, 324, 324, 324, 324, 324, 324]}}, "density_of_states": {"bin_width_cm-1": 20, "percent_of_modes": [0, 0, 2, 4, 5, 7, 6, 10, 10, 7, 5, 8, 13, 11, 7, 3, 2, 0]}, "mean_frequency_cm-1": 195, "mean_frequency_by_element_cm-1": {"Ca": 177, "P": 223}, "debye_temperature_of_the_mean_frequency_K": 375, "widest_gap_cm-1": 0, "zero_point_energy_meV_per_atom": 36.3, "vibrational_free_energy_meV_per_atom": {"50 K": 36, "100 K": 33, "200 K": 18, "298 K": -8, "600 K": -129, "1000 K": -349}, "vibrational_entropy_J_per_K_mol_atoms": {"50 K": 2.1, "100 K": 8.4, "200 K": 20.7, "298 K": 29.5, "600 K": 46.2, "1000 K": 58.8}, "isochoric_heat_capacity_J_per_K_mol_atoms": {"50 K": 5.0, "100 K": 13.7, "200 K": 20.9, "298 K": 23.0, "600 K": 24.4, "1000 K": 24.8}, "isochoric_specific_heat_at_298_K_J_per_g_K": 0.631, "mean_on_site_force_constant_N_per_m": {"Ca": 84, "P": 100}, "rms_displacement_along_one_axis_at_298_K_Å": {"Ca": 0.105, "P": 0.102}, "rms_displacement_along_one_axis_at_0_K_Å": {"Ca": 0.053, "P": 0.055}}, "measured": ["Measured on Ca3P2 (phase not stated): heat capacity 116.31 J/(mol K) (298.15 K).", "Measured on Ca3P2 (phase not stated): standard entropy 124 J/(mol K) (298 K).", "Measured on Ca3P2 (phase not stated): standard entropy 123.9 J/(mol K) (298 K)."], "ground_state": {"method": "r²SCAN+rVV10", "program": "dft", "energy_above_hull_meV_per_atom": 29, "magnetic_order": "none"}, "notes_on_the_results": {"notes": ["The zone's boundary is listed only where a wave doubles the cell. The softest mode there has 70% of its kinetic energy on Ca and 30% on P.", "The spectrum has no gap wider than 6 cm⁻¹.", "The remaining notes are on the crystal's structure and ground state.", "The crystal lies 29 meV per atom above another structure of this formula, one from OQMD in space group C2/m."]}, "run_times": {"this_property": ["r²SCAN+rVV10 single point, 19 runs: from 19 s (40 atoms, 32 k-points) to 3.1 min (80 atoms, 16 k-points) on 16 vCPUs, summing to 22 min.", "r²SCAN DFPT permittivity and Born charges with their ground state (40 atoms, 3×3×3 k-mesh, further k-points of its own for the field's response): 43 s on 16 vCPUs (Intel Xeon).", "phonopy, phonon spectrum and thermal properties from given force constants (40 atoms): 7 s on 4 vCPUs (Intel Xeon).", "phonopy, phonon density of states from given force constants (40 atoms): 2 s on 4 vCPUs (Intel Xeon).", "phonopy, phonon dispersion from given force constants (40 atoms): 2 s on 4 vCPUs (Intel Xeon).", "Together these used 6.1 vCPU-hours."]}}